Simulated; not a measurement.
{"formula": "Sc2CoCuC", "space_group": "P4/mmm", "property": "orbital make-up of the electronic states", "method": {"name": "r²SCAN, with Löwdin's projections of the states", "program": "our DFT code", "known_error": "In our tests on 61 crystals, our DFT code and VASP agreed within 0.05 eV on a centre and 1 point on a share nine times in ten, but another choice of orbitals often changes a share by 10 to 60% of itself, and typically moves a centre by 0.1 eV, or by 0.3 for an early metal's d and 0.7 for a metal's p."}, "notes": ["Our DFT code projects the states on free atoms' orbitals, made orthogonal by Löwdin's method, and our own script averages over energy, so counts and shares are approximate.", "A shell's centre is the mean energy of the middle 80% of its filled states, over all its element's atoms, and its marks are the means around their 10% and 90% points. Its count includes its share of the bonds, so a formally empty shell has one too.", "Energies are from the Fermi level, and states are counted down to −12 eV, or −17 for Sc 3d and C 2p. A shell may have gaps between its marks, so its centre is a mean and needn't be a level. Weight in a distant band can pull a mark far out, and the centre too.", "Densities of states are of both spins, and are converged to about 5%, except beside narrow peaks and in dips. Those at the Fermi level are averaged over about 0.1 eV, so beside a steep edge they take in its tail.", "The rest of the states lies in shells that aren't named, such as most elements' outer s, or in no orbital, as between the atoms. Most metals' empty p shells aren't projected on, so their neighbours' counts and shares take in part of that weight.", "The d shell of Sc is wide enough to take in part of the neighbours' states, so its weight in the filled states and at the Fermi level can be too high.", "The remaining notes are on the crystal's structure and ground state.", "r²SCAN puts the magnetic metals Cr, Fe and Co too low in energy beside many of their compounds, so one that has been made can seem unstable, most of all where that element is among its competing phases."], "caution": "The crystal's structure or ground state is in some doubt; see the notes after the results.", "structure": {"cell": {"a": 4.539, "c": 3.552}, "sites": [["Sc", "2e", 0, 0.5, 0.5], ["Co", "1a", 0, 0, 0], ["Cu", "1c", 0.5, 0.5, 0], ["C", "1b", 0, 0, 0.5]], "relaxed_in": "r²SCAN", "starting_structure": "a calculated one from the Open Quantum Materials Database"}, "values": {"filled_shells": {"Sc 3d": {"electrons_per_atom": 1.9, "centre_eV": -2.27, "lower_mark_eV": -5.9, "upper_mark_eV": -0.4}, "Co 3d": {"electrons_per_atom": 7.7, "centre_eV": -2.34, "lower_mark_eV": -4.7, "upper_mark_eV": -1.0}, "Cu 3d": {"electrons_per_atom": 9.7, "centre_eV": -2.96, "lower_mark_eV": -3.4, "upper_mark_eV": -2.3}, "C 2p": {"electrons_per_atom": 3.5, "centre_eV": -3.93, "lower_mark_eV": -5.7, "upper_mark_eV": -1.6}}, "states_at_the_fermi_level_per_eV_per_atom": 0.3, "mean_states_per_eV_per_atom_in_ranges_from_the_fermi_level": {"−1.5 to 0 eV": 0.66, "−0.3 to 0 eV": 0.41, "0 to 0.3 eV": 0.33, "0 to 1.5 eV": 0.71}, "shares_at_the_fermi_level_percent": {"Sc 3d": 42, "Co 3d": 23, "C 2p": 5, "Cu 3d": 3, "the rest": 27}, "states_at_the_fermi_level_per_eV_per_atom_of_its_element": {"Sc 3d": 0.32, "Co 3d": 0.34, "Cu 3d": 0.052, "C 2p": 0.07}}, "ground_state": {"method": "r²SCAN", "program": "our DFT code", "energy_above_hull_meV_per_atom": 55, "magnetic_order": "antiferromagnetic"}, "notes_on_the_results": {"notes": ["Within 1.5 eV of the Fermi level the density of states, per eV and atom and averaged over about 0.1 eV, is highest (1.58) at −1.45 eV. It stays above half of that from −1.63 to −1.27 eV, which reaches beyond those 1.5 eV. Within 1.5 eV of the Fermi level it is lowest (0.28) at +0.05 eV.", "The remaining notes are on the crystal's structure and ground state.", "DFT often gives a metal weak moments that the real one lacks, so this one's may not be real."]}, "run_times": {"this_property": ["Our DFT code, r²SCAN single point with density of states (10 atoms, 320 k-points, 2,250-point k-mesh for the density of states, spin-polarised): 25 s on 16 vCPUs (AMD EPYC)."]}}